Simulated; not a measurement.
{"formula": "ZrSiO4", "space_group": "I4_1/amd", "property": "relaxed structure and ground state", "method": {"name": "vdW-DF-cx", "program": "VASP 6.6.1", "in_general": "The crystal is relaxed with density functional theory in VASP, a plane-wave PAW code, using vdW-DF-cx, a nonlocal van der Waals functional, with spin. DFT starts from a learned potential's guess (PET-MAD or PET-OMat) where that lies near the starting structure, and from the starting structure too where the guess goes far. A few collinear magnetic orders are tried wherever a moment survives, and the relaxation keeps the starting symmetry unless such an order lowers it. All this is at 0 K, for perfectly ordered crystals, without zero-point energy, spin–orbit coupling or a Hubbard U. VASP gives the energies, forces and stresses, and our own optimiser moves the atoms and the cell, with the stress corrected for the finite cutoff."}, "values": {"volume_Å3_per_atom": 10.97, "density_g_per_cm3": 4.62, "formation_energy_eV_per_atom": -3.259, "band_gap_eV": 4.72, "least_direct_gap_eV": 4.96, "magnetic_order": "none"}, "structure": {"origin_choice": 2, "cell": {"a": 6.623, "c": 6.002}, "sites": [["Zr", "4a", 0, 0.75, 0.125], ["Si", "4b", 0, 0.25, 0.375], ["O", "16h", 0, 0.0653, 0.1944]], "relaxed_in": "vdW-DF-cx", "starting_structure": "a measured one from the Crystallography Open Database", "before_relaxation": {"space_group": "I4_1/amd", "origin_choice": 2, "cell": {"a": 6.614, "c": 5.985}, "sites": [["Zr", "4a", 0, 0.75, 0.125], ["Si", "4b", 0, 0.25, 0.375], ["O", "16h", 0, 0.0658, 0.1954]]}}, "measured": ["Measured at an unlisted temperature: a = 6.604 Å and c = 5.978 Å (Kolesov et al., European Journal of Mineralogy, 2001; COD 9005518). The relaxed volume is 1.0% larger. In the measured cell, the relaxed fractional coordinates put every atom within 0.01 Å of its measured place.", "The calculation began from the structure of COD 9002555 (Finch et al., American Mineralogist 86, 681, 2001)."], "notes_on_the_results": {"notes": ["Relaxed ZrSiO₄: space group I4_1/amd, 12 atoms in the primitive cell, 10.97 Å³ per atom, 4.62 g/cm³", "Neighbours: Zr has 8 O (4 at 2.13 and 4 at 2.27 Å). Si has 4 O at 1.63 Å [SiO₄ tetrahedron, angles 97 to 116°]. O has 1 Si at 1.63 Å and 2 Zr at 2.13 and 2.27 Å. The shortest Zr–Si distance is 3.00 Å, Zr–Zr 3.64 Å and Si–Si 3.64 Å.", "Formation energy: −3.259 eV per atom, from hcp Zr (space group P6_3/mmc), Si (space group Fd-3m) and O₂ molecules.", "Magnetism: no moments survive from a start with parallel spins.", "Band gap (vdW-DF-cx): 4.72 eV, indirect, from Γ to a point near k = (0.42, 0.39, 0.45). The least direct gap is 4.96 eV, at Γ. Here k is in the reciprocal axes of the conventional cell."]}, "run_times": {"this_calculation": ["VASP, vdW-DF-cx single point, 2 runs (12 atoms): 32 s (32 k-points, spin-polarised, light settings) and 51 s (192 k-points) on 16 vCPUs.", "The learned potential PET-OMat, finite-difference Hessian to precondition DFT's relaxation (12 atoms): 9 s on 4 vCPUs (AMD EPYC).", "VASP, vdW-DF-cx relaxation (12 atoms, 32 k-points, 3 steps): 72 s on 16 vCPUs (AMD EPYC).", "VASP, vdW-DF-cx single point with band energies (12 atoms, 4×4×4 k-mesh, bands at 117 k-points): 90 s on 16 vCPUs (AMD EPYC).", "Together these used 66 vCPU-minutes."]}}